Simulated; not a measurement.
{"property": "hyperfine couplings of a paramagnetic defect, as ESR and ENDOR would see them", "host": "wurtzite GaN", "formula": "GaN", "defect": "Li on a site of Ga next to O on a site of N", "symbol": "Li_Ga–O_N", "charge": 1, "spin_S": "1", "method": "Every coupling is calculated by DFT, and not measured, in the plane-wave PAW program VASP 6.6.1 (a patched build), with the tensors as in Szász, Hornos, Marsman and Gali (Phys. Rev. B 88, 075202). Each is under its method's name: the screened hybrid HSE06; DD-PBE0, an unscreened hybrid with a share of 1/ε∞ = 0.184 of exact exchange (with ε∞ from r²SCAN in our DFT code); the meta-GGA r²SCAN; or the GGA PBEsol. With less exact exchange a trapped carrier tends to spread further. The cell has 156 sites, on r²SCAN's lattice from our DFT code, with the Γ point alone, a cutoff of 435 eV and the PAW files Ga_d_GW, Li_sv_GW, N and O. The starting structure and the spin came from an earlier search over sites, shapes and spins, in r²SCAN and HSE06 in our DFT code. HSE06 relaxed it at that spin, aiming at forces under 0.05 eV/Å. Each method was then made self-consistent at that one structure and spin, from HSE06's orbitals. To show the one k-point's error, which is probably smaller in the hybrids, PBEsol was also run on a 2×2×2 Monkhorst–Pack mesh. The contact term includes VASP's perturbative term for the core's polarisation at N and O, which VASP finds with a GGA's potential in every method. It leaves out the frozen core's polarisation at Ga. No zero-field splitting is given, since this method can't give one for spins on heavier atoms or on separate anions. The calculation is scalar-relativistic, with no spin–orbit coupling, and so has no g shift and no orbital term. It has no vibrations either. Nuclear spins, moments and abundances are from EasySpin's table, after Stone (IAEA INDC(NDS)-0658 and 0650).", "lab_check": "For nuclei other than transition-metal guests' own, the method passed its check against 73 measured couplings of 45 centres: HSE06's median error in a coupling's size was 7%, with 65 within 30%. DD-PBE0's was 7%, r²SCAN's 10% and PBEsol's 19%. HSE06's median error in 16 measured quadrupole couplings' sizes was 8%, and 58 of 71 centres had the point group of their source's model. Signs weren't checked, and many of the measured values were read from abstracts or from others' tables. Another 8 measured centres have no finished calculation.", "known_error": "In tests in HSE06 on a few centres, the largest coupling of the atom with the most spin changed by up to 7% in a cell twice as large (5 centres, in SiC, AlN, Si₃N₄ and HfO₂), by up to 3% with a higher cutoff and finer grids (9 centres), and by under 1% when relaxed further (10). In the first two of those tests, weaker couplings changed by up to 11% and 6%. All of those were at the Γ point. For five more centres in smaller cells of InGaZnO₄, In₂O₃ and ZnO, three of them at a mean-value point, the higher cutoff and finer grids changed none by over 4%. In narrower gaps the spin reaches further, and the errors are larger: for Se⁺ in Si, in PBEsol, 512 sites on a mesh changed the nearest Si's coupling by about 20%, and a weaker one by over a factor of two. Each PAW file was tested on a few small radicals or free ions, against all-electron X2C in PySCF in the same functional, with the coupling's operator by our own code. Each isotope below has VASP's error in a for the worst test with s-like spin, and for the worst with pure p or d spin, whose a comes from polarisation alone, where there was such a test. Those errors are percentages of the all-electron HSE06 value, and a positive one lies on the side away from zero. With p or d spin, much of r²SCAN's and PBEsol's difference from HSE06 in a is this error in the core's treatment, so b and the atoms' spins compare the functionals more fairly. The field gradients weren't tested in that way. Quadrupole couplings of B, Zn, Ga, Ge and In may be somewhat off. Searching 61 defects again, with three times the random moves, found a lower state at 7 of their 183 stable charges (4%).", "definitions": "Couplings are for H = S·A·I, with the state's whole spin S, and include the sign of the isotope's magnetic moment. The isotropic part a is the contact term. The axial part b is half of the dipolar principal value of largest size, so an axial tensor has a + 2b along its axis and a − b across it. At g = 2, 28.0 MHz splits a line by 1 mT. Vzz is the electric field gradient's principal value of largest size, and η is |Vxx − Vyy|/|Vzz|. In the methods other than HSE06, b and Vzz are from the principal values whose axes lie nearest to HSE06's. An atom's spin is the net spin, in electrons, of all the space that is nearer to it than to any other atom, so a vacancy's is shared among its neighbours. The parts by angular momentum are those within its PAW sphere, which misses much of a diffuse orbital and can take in some of a neighbour's. Places are in Å from the defect's middle. They and the axes are in the Cartesian frame of the primitive cell below. A small v is a vacancy.", "notes": ["The quadrupole coupling of Li may be somewhat too large. "], "structure_in_HSE06": {"in_words": "One Li lies on a 4-fold site of Ga, with 1 O at 1.91 Å and 3 N at 1.94 to 2.31 Å. One O lies on a 4-fold site of N, with 1 Li at 1.91 Å and 3 Ga at 1.95 to 1.98 Å. Those two atoms are 1.91 Å apart.", "atoms_as_element_x_y_z_spin": ["Li -0.04 0.92 0.26 0.07", "O 0.04 -0.92 -0.26 0.01", "N -1.58 1.98 -0.22 0.09", "Ga 1.66 -1.77 0.42 0.00", "Ga -1.61 -1.75 0.41 0.00", "Ga 0.03 -0.81 -2.24 0.00", "N 1.80 2.07 -0.29 0.75", "N 0.03 1.05 2.57 0.76"]}, "spin_on_all_atoms_by_element": {"HSE06": {"Ga": -0.04, "Li": 0.07, "N": 1.97, "O": 0.01}, "DD-PBE0": {"Ga": -0.03, "Li": 0.06, "N": 1.97, "O": 0.01}, "r²SCAN": {"Ga": -0.05, "Li": 0.05, "N": 2.0, "O": 0.01}, "PBEsol": {"Ga": 0.01, "Li": 0.04, "N": 1.95, "O": 0.01}, "PBEsol on the mesh": {"Ga": 0.01, "Li": 0.05, "N": 1.93, "O": 0.01}}, "isotopes": {"⁷Li": {"I": "3/2", "γ/2π_MHz/T": 16.548, "Q_barn": -0.04, "natural_abundance_percent": 92.41, "tests_on_radicals": {"with s-like spin": {"all_electron_a_in_HSE06_MHz": 385, "VASP's_error_percent": {"HSE06": -5, "r²SCAN": -7, "PBEsol": -4}}}}, "¹⁷O": {"I": "5/2", "γ/2π_MHz/T": -5.774, "Q_barn": -0.0256, "natural_abundance_percent": 0.038, "tests_on_radicals": {"with s-like spin": {"all_electron_a_in_HSE06_MHz": -275, "VASP's_error_percent": {"HSE06": 3, "r²SCAN": 15, "PBEsol": 6}}, "with pure p spin": {"all_electron_a_in_HSE06_MHz": -58.8, "VASP's_error_percent": {"HSE06": 5, "r²SCAN": 69, "PBEsol": 19}}, "VASP's_error_in_b_in_HSE06_percent": 2}}, "⁶⁹Ga": {"I": "3/2", "γ/2π_MHz/T": 10.248, "Q_barn": 0.171, "natural_abundance_percent": 60.108, "tests_on_radicals": {"with s-like spin": {"all_electron_a_in_HSE06_MHz": 1783, "VASP's_error_percent": {"HSE06": -1, "r²SCAN": -3, "PBEsol": 0}}, "with pure p spin": {"all_electron_a_in_HSE06_MHz": -310, "VASP's_error_percent": {"HSE06": 22, "r²SCAN": 31, "PBEsol": 5}}, "VASP's_error_in_b_in_HSE06_percent": -2}}, "¹⁴N": {"I": "1", "γ/2π_MHz/T": 3.078, "Q_barn": 0.02044, "natural_abundance_percent": 99.632, "tests_on_radicals": {"with s-like spin": {"all_electron_a_in_HSE06_MHz": 127, "VASP's_error_percent": {"HSE06": 2, "r²SCAN": 13, "PBEsol": 5}}, "with pure p spin": {"all_electron_a_in_HSE06_MHz": 26.2, "VASP's_error_percent": {"HSE06": 6, "r²SCAN": 67, "PBEsol": 22}}, "VASP's_error_in_b_in_HSE06_percent": 3}}}, "about_the_shells": "No symmetry was imposed on the runs. The approximate point group has those of the crystal's operations that keep the nearby atoms within 0.07 Å (0.2 Å in a flexible network, if its bonds match), and the main spins and their couplings within 15%, in HSE06 or on a mesh if one was run. Spins and tensors are averaged over it, since the supercell and its k-point often have less symmetry than the defect. Where they split like nuclei by more than that, the group found is too low. A shell is the nuclei of one element that lie about as far from the defect's middle and whose principal values match within about 5% of the largest, by symmetry or by chance. Its values are their mean, and its place, neighbours and axis are those of one of them. Only the defect's own atoms, those with the most spin and the most strongly coupled are given, and none that lies nearly as close to the defect's image in the next cell. The values are for one frozen structure, whose spin can be gathered on fewer atoms than ESR finds. A real centre that hops or tunnels between like distortions shows their average, and one on another of the host's sites may differ.", "approximate_point_group": "C1", "shells": [{"nucleus": "⁷Li", "count": 1, "role": "the defect's own", "place_Å": "-0.04 0.92 0.26", "from_the_nearest_atom_with_the_most_spin_Å": 2.23, "neighbours": "1 O at 1.91 Å and 3 N at 1.94 to 2.31 Å", "spin_on_each_atom": {"HSE06": 0.067, "DD-PBE0": 0.062, "r²SCAN": 0.051, "PBEsol": 0.041, "PBEsol on the mesh": 0.048}, "spin_in_its_sphere_in_HSE06": {"p": 0.007}, "isotropic_a_MHz": {"HSE06": -2.17, "DD-PBE0": -4.34, "PBEsol": -4.88, "PBEsol on the mesh": -5.53}, "axial_b_MHz": {"HSE06": -1.52, "DD-PBE0": -1.38, "r²SCAN": -1.17, "PBEsol": -0.8, "PBEsol on the mesh": -0.89}, "principal_values_in_HSE06_MHz": [-5.21, -1.31, -0.01], "axis_of_b_in_HSE06": "-0.43 0.90 0.06", "quadrupole_coupling_eQVzz/h_MHz": {"HSE06": 0.32, "DD-PBE0": 0.29, "r²SCAN": 0.27, "PBEsol": 0.2, "PBEsol on the mesh": 0.21}, "η_in_HSE06": 0.52}, {"nucleus": "¹⁷O", "count": 1, "role": "the defect's own", "place_Å": "0.04 -0.92 -0.26", "from_the_nearest_atom_with_the_most_spin_Å": 3.45, "neighbours": "1 Li at 1.91 Å and 3 Ga at 1.95 to 1.98 Å", "spin_on_each_atom": {"HSE06": 0.006, "DD-PBE0": 0.006, "r²SCAN": 0.007, "PBEsol": 0.008, "PBEsol on the mesh": 0.007}, "spin_in_its_sphere_in_HSE06": {"p": 0.006}, "isotropic_a_MHz": {"HSE06": -0.09, "DD-PBE0": 0.03, "r²SCAN": -0.21, "PBEsol": 0.15, "PBEsol on the mesh": 0.2}, "core's_part_of_a_in_HSE06_MHz": 0.49, "axial_b_MHz": {"HSE06": -0.44, "DD-PBE0": -0.44, "r²SCAN": -0.45, "PBEsol": -0.36, "PBEsol on the mesh": -0.3}, "principal_values_in_HSE06_MHz": [-0.97, 0.62, 0.08], "axis_of_b_in_HSE06": "0.48 0.69 0.54", "quadrupole_coupling_eQVzz/h_MHz": {"HSE06": 4.01, "DD-PBE0": 4.05, "r²SCAN": 4.07, "PBEsol": 4.24, "PBEsol on the mesh": 4.19}, "η_in_HSE06": 0.01}, {"nucleus": "⁶⁹Ga", "count": 1, "place_Å": "3.26 1.01 0.44", "from_the_nearest_atom_with_the_most_spin_Å": 1.95, "neighbours": "4 N at 1.93 to 1.95 Å", "spin_on_each_atom": {"HSE06": -0.004, "DD-PBE0": -0.003, "r²SCAN": -0.005, "PBEsol": 0.001, "PBEsol on the mesh": 0.001}, "spin_in_its_sphere_in_HSE06": {"s": -0.006, "p": -0.008, "d": 0.01}, "isotropic_a_MHz": {"HSE06": -55.8, "DD-PBE0": -53.4, "r²SCAN": -54.7, "PBEsol": -35.8, "PBEsol on the mesh": -37.7}, "axial_b_MHz": {"HSE06": 1.46, "DD-PBE0": 1.61, "r²SCAN": 1.41, "PBEsol": 1.36, "PBEsol on the mesh": 1.57}, "principal_values_in_HSE06_MHz": [-57.8, -56.8, -52.9], "axis_of_b_in_HSE06": "0.92 -0.34 0.18", "quadrupole_coupling_eQVzz/h_MHz": {"HSE06": 13.8, "DD-PBE0": 13.0, "r²SCAN": 11.1, "PBEsol": 8.51, "PBEsol on the mesh": 9.42}, "η_in_HSE06": 0.09}, {"nucleus": "⁶⁹Ga", "count": 1, "place_Å": "1.61 3.86 0.43", "from_the_nearest_atom_with_the_most_spin_Å": 1.95, "neighbours": "4 N at 1.92 to 1.95 Å", "spin_on_each_atom": {"HSE06": -0.007, "DD-PBE0": -0.006, "r²SCAN": -0.007, "PBEsol": -0.002, "PBEsol on the mesh": -0.002}, "spin_in_its_sphere_in_HSE06": {"s": -0.006, "p": -0.011, "d": 0.009}, "isotropic_a_MHz": {"HSE06": -52.0, "DD-PBE0": -49.7, "r²SCAN": -51.1, "PBEsol": -36.0, "PBEsol on the mesh": -36.8}, "axial_b_MHz": {"HSE06": 0.7, "DD-PBE0": 0.88, "r²SCAN": 0.99, "PBEsol": 1.03, "PBEsol on the mesh": 1.15}, "principal_values_in_HSE06_MHz": [-52.9, -52.5, -50.6], "axis_of_b_in_HSE06": "0.54 0.83 -0.16", "quadrupole_coupling_eQVzz/h_MHz": {"HSE06": 13.4, "DD-PBE0": 12.6, "r²SCAN": 10.9, "PBEsol": 8.78, "PBEsol on the mesh": 9.21}, "η_in_HSE06": 0.55}, {"nucleus": "⁶⁹Ga", "count": 1, "place_Å": "1.67 2.00 3.02", "from_the_nearest_atom_with_the_most_spin_Å": 1.95, "neighbours": "4 N at 1.93 to 1.95 Å", "spin_on_each_atom": {"HSE06": -0.005, "DD-PBE0": -0.004, "r²SCAN": -0.006, "PBEsol": -0.001, "PBEsol on the mesh": -0.001}, "spin_in_its_sphere_in_HSE06": {"s": -0.006, "p": -0.009, "d": 0.009}, "isotropic_a_MHz": {"HSE06": -51.3, "DD-PBE0": -48.8, "r²SCAN": -49.9, "PBEsol": -35.2, "PBEsol on the mesh": -36.2}, "axial_b_MHz": {"HSE06": 0.78, "DD-PBE0": 0.94, "r²SCAN": 0.86, "PBEsol": 0.95, "PBEsol on the mesh": 1.02}, "principal_values_in_HSE06_MHz": [-52.7, -51.5, -49.7], "axis_of_b_in_HSE06": "0.67 0.43 0.60", "quadrupole_coupling_eQVzz/h_MHz": {"HSE06": 14.2, "DD-PBE0": 13.5, "r²SCAN": 12.2, "PBEsol": 10.2, "PBEsol on the mesh": 10.7}, "η_in_HSE06": 0.26}, {"nucleus": "⁶⁹Ga", "count": 1, "place_Å": "0.03 -0.85 3.02", "from_the_nearest_atom_with_the_most_spin_Å": 1.95, "neighbours": "4 N at 1.93 to 1.95 Å", "spin_on_each_atom": {"HSE06": -0.004, "DD-PBE0": -0.003, "r²SCAN": -0.004, "PBEsol": 0.001, "PBEsol on the mesh": 0.001}, "spin_in_its_sphere_in_HSE06": {"s": -0.006, "p": -0.009, "d": 0.01}, "isotropic_a_MHz": {"HSE06": -50.9, "DD-PBE0": -48.5, "r²SCAN": -50.4, "PBEsol": -33.9, "PBEsol on the mesh": -35.1}, "axial_b_MHz": {"HSE06": 0.98, "DD-PBE0": 1.13, "r²SCAN": 1.01, "PBEsol": 1.05, "PBEsol on the mesh": 1.18}, "principal_values_in_HSE06_MHz": [-52.3, -51.4, -48.9], "axis_of_b_in_HSE06": "0.07 0.85 -0.52", "quadrupole_coupling_eQVzz/h_MHz": {"HSE06": 13.6, "DD-PBE0": 12.9, "r²SCAN": 11.3, "PBEsol": 8.79, "PBEsol on the mesh": 9.55}, "η_in_HSE06": 0.06}, {"nucleus": "¹⁴N", "count": 2, "role": "the one with the most spin in HSE06", "place_Å": "0.03 1.05 2.57", "neighbours": "3 Ga at 1.95 Å and 1 Li at 2.31 Å", "spin_on_each_atom": {"HSE06": 0.755, "DD-PBE0": 0.707, "r²SCAN": 0.635, "PBEsol": 0.461, "PBEsol on the mesh": 0.501}, "spin_in_its_sphere_in_HSE06": {"s": 0.019, "p": 0.499}, "isotropic_a_MHz": {"HSE06": 12.7, "DD-PBE0": 11.2, "r²SCAN": 21.2, "PBEsol": 6.7, "PBEsol on the mesh": 7.22}, "core's_part_of_a_in_HSE06_MHz": -17.8, "axial_b_MHz": {"HSE06": 17.4, "DD-PBE0": 16.4, "r²SCAN": 14.8, "PBEsol": 9.97, "PBEsol on the mesh": 11.0}, "principal_values_in_HSE06_MHz": [47.6, -4.91, -4.5], "axis_of_b_in_HSE06": "0.04 -0.03 1.00", "quadrupole_coupling_eQVzz/h_MHz": {"HSE06": 4.37, "DD-PBE0": 3.94, "r²SCAN": 3.18, "PBEsol": 1.42, "PBEsol on the mesh": 1.84}, "η_in_HSE06": 0.03}, {"nucleus": "¹⁴N", "count": 1, "place_Å": "-1.58 1.98 -0.22", "from_the_nearest_atom_with_the_most_spin_Å": 3.35, "neighbours": "3 Ga at 1.90 to 1.92 Å and 1 Li at 1.94 Å", "spin_on_each_atom": {"HSE06": 0.086, "DD-PBE0": 0.111, "r²SCAN": 0.133, "PBEsol": 0.141, "PBEsol on the mesh": 0.16}, "spin_in_its_sphere_in_HSE06": {"s": 0.004, "p": 0.064}, "isotropic_a_MHz": {"HSE06": 3.76, "DD-PBE0": 3.88, "r²SCAN": 5.66, "PBEsol": 2.95, "PBEsol on the mesh": 3.63}, "core's_part_of_a_in_HSE06_MHz": -2.27, "axial_b_MHz": {"HSE06": 2.02, "DD-PBE0": 2.59, "r²SCAN": 3.05, "PBEsol": 2.99, "PBEsol on the mesh": 3.44}, "principal_values_in_HSE06_MHz": [7.8, 2.07, 1.4], "axis_of_b_in_HSE06": "0.85 -0.22 0.48", "quadrupole_coupling_eQVzz/h_MHz": {"HSE06": -1.35, "DD-PBE0": -1.2, "r²SCAN": -1.11, "PBEsol": -1.07, "PBEsol on the mesh": -0.89}, "η_in_HSE06": 0.11}], "agreement_between_methods": {"about": "Each is against HSE06. The overlap is 1 − Σ|s − s′|/Σ(|s| + |s′|) over all atoms, and is 1 where their spins are the same. The counts and the mean are over the shells above that have a principal value of 5 MHz or more in HSE06, and the mean is of the changes' sizes, in the principal value whose axis lies nearest to that of HSE06's largest.", "DD-PBE0": {"overlap_of_the_atoms'_spins": 0.95, "shells_with_the_same_sign_of_a": "7 of 7", "same_strongest_shell": true, "mean_change_in_the_largest_principal_value_percent": 11}, "r²SCAN": {"overlap_of_the_atoms'_spins": 0.87, "shells_with_the_same_sign_of_a": "6 of 6", "same_strongest_shell": true, "mean_change_in_the_largest_principal_value_percent": 11}, "PBEsol": {"overlap_of_the_atoms'_spins": 0.7, "shells_with_the_same_sign_of_a": "7 of 7", "same_strongest_shell": true, "mean_change_in_the_largest_principal_value_percent": 30}}, "host_crystal": {"space_group": "P6_3mc", "primitive_cell_Å": ["3.1839 0.0000 0.0000", "-1.5920 2.7574 0.0000", "0.0000 0.0000 5.1846"], "supercell_matrix": [[3, -1, 1], [-2, -3, 2], [1, -2, -2]], "nearest_image_Å": 12.6}, "run_times": ["a rough start in PBEsol or PBEsol+U, an HSE06 relaxation, and the couplings in HSE06 and then in the three other methods, and in PBEsol on a mesh, in VASP (156 atoms): 7,102 s on 32 vCPUs (Intel Xeon)."]}